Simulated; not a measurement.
{"formula": "Li2TeBr6", "space_group": "P-31m", "property": "relaxed structure and formation energy", "method": {"name": "r²SCAN+rVV10", "program": "dft", "known_error": "On layered crystals in our tests, it missed measured formation enthalpies by 0.08 eV per atom and volumes by 1.9% on average. Its competing phases and elements may have used any of our builds. Put on one zero, their energies agreed within 0.13 meV per atom in nine of ten, but about one magnetic run in fifty ended in another state."}, "notes": ["A learned potential took the relaxation's first steps, and DFT finished it. No distortion of lower symmetry was looked for, except any that an order of spins or orbitals brings, so the crystal may be unstable against one.", "The values with spin–orbit coupling rest on a further run, with no atom moved. All the others leave it out.", "The hull is built from a list of measured and predicted phases of these elements, in the same method. Most of those were relaxed by a learned potential and then loosely by DFT, which in a few left the potential's cell as it was.", "The formation energy is relative to bcc Li, trigonal Te and solid Br₂.", "The gap of a halide in r²SCAN+rVV10 is typically 25 to 35% too narrow, by our tests.", "With spin–orbit coupling a gap in r²SCAN+rVV10 is usually too narrow, so it needn't be nearer the real one than the gap without."], "values": {"formation_energy_eV_per_atom": -1.004, "energy_above_hull_meV_per_atom": 0, "cohesive_energy_eV_per_atom": 2.63, "band_gap_eV": 2.48, "gap_is_direct": true, "least_direct_gap_eV": 2.48, "density_g_per_cm3": 4.19, "volume_Å3_per_atom": 27.34, "magnetic_order": "none", "formation_energy_with_spin_orbit_eV_per_atom": -0.997, "band_gap_with_spin_orbit_eV": 2.12, "least_direct_gap_with_spin_orbit_eV": 2.12, "dimensions_of_bonding": 2, "is_polar": false, "nearest_neighbours_Å": {"Li–Br": 2.72, "Te–Br": 2.72}, "neighbours": {"Li": "6 Br at 2.72 Å [LiBr₆ octahedron]", "Te": "6 Br at 2.72 Å [TeBr₆ octahedron]", "Br": "2 Li at 2.72 Å and 1 Te at 2.72 Å"}, "shortest_distances_of_other_pairs_Å": {"Li–Li": 3.88}, "lowest_mixture_of_other_formulas": [{"formula": "TeBr4", "space_group": "C2/c", "share_of_atoms": 0.556, "formation_energy_eV_per_atom": -0.4, "structure_is_from": "the Materials Project"}, {"formula": "LiBr", "space_group": "Fm-3m", "share_of_atoms": 0.444, "formation_energy_eV_per_atom": -1.736, "structure_is_from": "the Materials Project"}], "energy_above_that_mixture_meV_per_atom": -10}, "structure": {"cell": {"a": 6.723, "c": 6.286}, "sites": [["Li", "2c", "1/3", "2/3", 0], ["Te", "1a", 0, 0, 0], ["Br", "6k", 0.3336, 0, 0.2458]], "relaxed_in": "r²SCAN+rVV10", "before_relaxation": {"source": "a calculated one, made by putting other elements into a structure from the Materials Project or the Crystallography Open Database and relaxing it with the learned potential PET-OMat", "space_group": "P-31m", "cell": {"a": 6.872, "c": 6.844}, "sites": [["Li", "2c", "1/3", "2/3", 0], ["Te", "1a", 0, 0, 0], ["Br", "6k", 0.3301, 0, 0.2256]]}}, "notes_on_the_results": {"notes": ["Through its 6 Br, Li shares edges with 3 Li and 3 Te. Through its 6 Br, Te shares edges with 6 Li.", "The strongest bonds, judged by their lengths, form layers, and the shortest contact between those is Br–Br at 3.90 Å.", "Another structure of this formula, one built by analogy with a form of K₂TeBr₆, in space group Pnnm, lies 18 meV per atom above the crystal.", "The relaxed crystal is itself among the listed phases, one from our own calculations.", "No moments survive from a start with parallel spins.", "The band gap is direct, at A."]}, "run_times": {"relaxation_and_ground_state": ["r²SCAN+rVV10 single point, 2 runs (9 atoms): 4 s (36 k-points) and 15 s (4×4×4 k-mesh, spin-polarised) on 4 vCPUs (Intel Xeon).", "r²SCAN+rVV10 relaxation (9 atoms, 4×4×4 k-mesh, 7 steps): 20 s on 4 vCPUs (Intel Xeon).", "r²SCAN+rVV10 relaxation (9 atoms, 192 k-points, 2 steps): 4 s on 16 vCPUs (AMD EPYC).", "r²SCAN+rVV10 single point with band energies, 2 runs (9 atoms, 4×4×4 k-mesh): 9 s (bands at 29 k-points) and 15 s (bands at 48 k-points) on 4 vCPUs (Intel Xeon).", "r²SCAN+rVV10+SOC single point with band energies, 2 runs (9 atoms, 36 k-points): 5 s (bands at 9 k-points) and 6 s (with a search for the band edges over many further k-points) on 16 vCPUs (AMD EPYC).", "Together these used 8.2 vCPU-minutes."]}}